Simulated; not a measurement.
{"formula": "CaGa2As2O7", "space_group": "R32", "property": "lattice thermal conductivity", "of": {"temperature_K": 600}, "method": {"name": "the phonons' Boltzmann equation with three-phonon, four-phonon and isotope scattering, and wave-like tunnelling between branches, on forces from r²SCAN", "program": "The DFT code, phono3py 4.13 and FourPhonon 1.3, with our own scripts for the force constants", "known_error": "In our tests near 300 K, some in PBEsol, crystals that were too anharmonic for this method or had imaginary modes came out at 0.3 to 4 times the measured value."}, "notes": ["The crystal is taken as perfectly ordered, and any mixing of its elements on one kind of site, as in a solid solution, would usually lower the conductivity, and greatly if their masses differ widely.", "An element's sites are numbered in the order in which the structure lists them.", "Wavevectors q are in the reciprocal axes of the conventional cell.", "The remaining notes are on the crystal's structure and ground state.", "The gap in r²SCAN is typically 20 to 30% too narrow, by our tests."], "caution": "Some of these results are doubtful; see the notes after them.", "values": {"conductivity_W_per_m_K": null}, "structure": {"cell": {"a": 5.174, "c": 23.58}, "sites": [["Ca", "3a", 0, 0, 0], ["Ga", "6c", 0, 0, 0.425], ["As", "6c", 0, 0, 0.2317], ["O", "3b", 0, 0, 0.5], ["O", "18f", 0.0264, 0.3103, 0.2704]], "relaxed_in": "r²SCAN", "starting_structure": "a calculated one from the Open Quantum Materials Database"}, "ground_state": {"method": "r²SCAN", "program": "dft", "energy_above_hull_meV_per_atom": 21, "magnetic_order": "none"}, "notes_on_the_results": {"notes": ["The conductivity isn't settled, since the calculation gives its phonons a mean width of 31.3% of their frequencies, counting none as over 100%, which is too wide for the method, whose limit is 8%. That width may be the method's error, since the crystal has stiff bonds, with phonons up to 978 cm⁻¹, and where such bonds swing, as in a molecular ion, this method can overstate four-phonon scattering. Without four-phonon scattering, whose calculated rates are unsure once they are so high, the mean width would be 6.5%. The fitted force constants give no imaginary phonon.", "The solution itself came to 0.79 W/(m K), as a mean over directions. That and the figures below may be far off, and count as no values. In our tests, crystals that were too anharmonic mostly came out at 0.4 to 0.9 times their measured conductivities, but CuI at 4 times. The force constants were fitted to the forces in 118 randomly displaced supercells, with Born charges found by perturbation theory with r²SCAN.", "By direction, the solution came to 0.82 W/(m K) in the plane of a and b, and 0.75 along c.", "The heat capacity is 2.51 MJ/(m³ K). In displacements as large as classical thermal motion's, the cubic forces are 23% of the harmonic ones. The strongest bonds set that figure, which says little of a loosely held atom. Over all the modes, most of which carry little heat, the phonons' widths are on average 31.3% of their frequencies, and would be 6.5% without four-phonon scattering. Four-phonon collisions make 55% of the scattering of those that carry the heat.", "Half of the heat is carried by phonons below 172 cm⁻¹, and nine tenths below 702, in a spectrum that reaches 978 and whose widest gap runs from 329 to 540. Half is carried by free paths of over 0.45 nm, in modes that hold 2.6% of the heat capacity. Half is carried by phonons that are faster than 2.0 km/s, and half by those that live longer than 0.24 ps. These medians follow whichever modes still carry the heat, so more scattering can raise them.", "By frequency, in steps of 100 cm⁻¹ from zero, the shares of the heat are 38, 14, 12, 2, 0, 5, 18 and 11%. By branch, counted from the lowest at each wavevector, the first 6 carry 18, 10, 4, 3, 1 and 3%, and the other 30 together 60%.", "These are the 8 modes with the largest shares of the heat on this mesh of 729 wavevectors, each with its number of equivalent wavevectors, its frequency, speed and lifetime, and their joint share: branch 1 at q = (1/9, 0, 0), ×6, 16 cm⁻¹, 2.0 km/s, 3.2 ps, 3.3%; branch 1 at q = (0, 0, 1/3), ×2, 7 cm⁻¹, 1.7 km/s, 23 ps, 3.0%; branch 1 at q = (1/9, 0, 1/3), ×6, 22 cm⁻¹, 2.6 km/s, 2.0 ps, 2.8%; branch 1 at q = (0, 1/9, 1/3), ×6, 25 cm⁻¹, 2.7 km/s, 1.8 ps, 2.5%; branch 2 at q = (1/9, 0, 0), ×6, 23 cm⁻¹, 2.8 km/s, 1.2 ps, 2.3%; branch 33 at q = (1/9, 0, 1/3), ×6, 710 cm⁻¹, 7.8 km/s, 0.27 ps, 1.8%; branch 33 at q = (0, 1/9, 1/3), ×6, 711 cm⁻¹, 8.0 km/s, 0.26 ps, 1.7%; branch 2 at q = (0, 0, 1/3), ×2, 9 cm⁻¹, 1.8 km/s, 12 ps, 1.7%. The modes nearest Γ also stand for the longer waves that the mesh misses, so their shares, and those of the lowest frequencies, depend on the mesh. The four-phonon rates are sampled at random, so the lifetime and share of a mode that is scattered mostly that way can be far off.", "It would be 100% higher without four-phonon scattering, the same with one isotope of each element, and the same by relaxation times. Tunnelling between modes gives 80% of it, or 0.64 W/(m K), which is left out of the shares of the heat above. In grains of 100 nm, whose walls scatter every phonon, it is 0.79 W/(m K), or 100% as much. That includes 0.64 W/(m K) of tunnelling, which was calculated again with the walls' scattering added to the modes' widths. Of the heat in those grains, tunnelling aside, half is carried below 177 cm⁻¹ and nine tenths below 702, and the lowest three branches carry 31%. With tunnelling, the conductivity within such a grain is 0.81 W/(m K) along a, 0.81 along b and 0.74 along c. Tunnelling isn't calculated again for the mean values without four-phonon scattering and with one isotope of each element, but is held at 0.64 W/(m K).", "By the fitted force constants, the lowest optical mode at Γ is 47 cm⁻¹, moving the atoms mostly perpendicular to c, with 44% of its kinetic energy on O (35% on O2), 29% on As and 27% on Ga; and the lowest mode of the waves that double the cell, at q = (0, 0, 3/2), is 27 cm⁻¹, moving the atoms mostly perpendicular to c, with 41% of its kinetic energy on As, 27% on O (27% on O2) and 25% on Ga. Under 40 cm⁻¹ the fit can be off by tens of cm⁻¹, and can hide a weak instability. A mode can be low because its atoms are heavy, so these shares needn't show which atom is held most loosely.", "At 600 K its phonons are strongly damped. Heat then also shifts their frequencies, which is left out, and can change the value by a third or more. The widths and the four-phonon share may be too high, and the conductivity too low, since the crystal has stiff bonds, with phonons up to 978 cm⁻¹, and where such bonds swing, as in a molecular ion, this method can overstate four-phonon scattering.", "A separate calculation of its harmonic spectrum, by frozen waves, found no imaginary mode at its own wavevectors."]}, "run_times": {"this_property": ["Drawing of randomly displaced supercells: 2 s on 4 vCPUs (AMD EPYC).", "r²SCAN single point, 62 runs: from 12 s (36 atoms, 6 k-points) to 32 s (60 atoms, 4 k-points) on 4 vCPUs (AMD EPYC), summing to 22 min.", "r²SCAN single point, 60 runs: from 6 s (48 atoms, 2×2×2 k-mesh) to 16 s (60 atoms, 2×2×2 k-mesh) on 16 vCPUs (AMD EPYC), summing to 11 min.", "r²SCAN DFPT permittivity and Born charges with their ground state (12 atoms, 49 k-points, further k-points of its own for the field's response): 8 s on 16 vCPUs (AMD EPYC).", "phono3py and FourPhonon, phonon Boltzmann transport with three-phonon scattering and randomly sampled four-phonon processes, after a fit of force constants to given forces (12 atoms, 729 three-phonon q-points): 3.4 min on 16 vCPUs (Intel Xeon).", "Together these used 5.4 vCPU-hours."]}}